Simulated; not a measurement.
{"formula": "C16H10CdN6S2", "space_group": "P-1", "property": "band gap under pressure", "method": {"name": "r²SCAN+rVV10, from cells of slightly less and more volume with the shape and atoms relaxed, at 0 K", "program": "dft", "known_error": "In our tests of r²SCAN on nine mostly stiff crystals without moments, the gap's dE/d ln V was on average 1.0 eV from the measured one and its dE/dP 7 meV per GPa, though a soft crystal's error per GPa can be many times that."}, "notes": ["Its molecules, chains or layers are only weakly bound to one another, so the modulus, and any slope per GPa, is rough.", "The remaining notes are on the crystal's structure and ground state.", "The gap in r²SCAN+rVV10 is typically 20 to 30% too narrow, by our tests."], "caution": "Some of these results are doubtful; see the notes after them.", "values": {"gap_slope_with_pressure_meV_per_GPa": 2.9, "gap_slope_with_log_volume_eV": -0.05, "least_direct_gap_slope_with_log_volume_eV": 0.09, "hydrostatic_bulk_modulus_GPa": 15.7}, "structure": {"cell": {"a": 5.862, "b": 7.408, "c": 9.184, "alpha": 89.78, "beta": 74.81, "gamma": 87.78}, "sites": [["Cd", "1a", 0, 0, 0], ["C", "2i", 0.0772, 0.2332, 0.4661], ["C", "2i", 0.1335, 0.7229, 0.4276], ["C", "2i", 0.1524, 0.7933, 0.2829], ["C", "2i", 0.2472, 0.1276, 0.5106], ["C", "2i", 0.3229, 0.6111, 0.4637], ["C", "2i", 0.3277, 0.5859, 0.6142], ["C", "2i", 0.4643, 0.2173, 0.0698], ["C", "2i", 0.4988, 0.5236, 0.3501], ["N", "2i", 0.0191, 0.1079, 0.7525], ["N", "2i", 0.2213, 0.0675, 0.6504], ["N", "2i", 0.3578, 0.8489, 0.9162], ["H", "2i", 0.1123, 0.2793, 0.3506], ["H", "2i", 0.1994, 0.656, 0.7048], ["H", "2i", 0.3112, 0.7723, 0.192], ["H", "2i", 0.4137, 0.0892, 0.4302], ["H", "2i", 0.4986, 0.5368, 0.2327], ["S", "2i", 0.2192, 0.3138, 0.049]], "relaxed_in": "r²SCAN+rVV10", "starting_structure": "a measured one from the Crystallography Open Database"}, "ground_state": {"method": "r²SCAN+rVV10", "program": "dft", "energy_above_hull_meV_per_atom": 286, "band_gap_eV": 2.45, "magnetic_order": "none"}, "notes_on_the_results": {"notes": ["With 2% less and more volume (steps of 0.02 in ln V), and the shape and atoms relaxed, the pressure changes by +0.34 and −0.28 GPa, which is a bulk modulus of 15.7 GPa. Each 1% of volume changes a by 0.11%, b by 0.70% and c by 0.12%, and the angles too.", "The r²SCAN+rVV10 gap changes by +2 meV when squeezed and by 0 meV when stretched, so dE/d ln V is −0.05 eV and dE/dP is 2.9 meV per GPa. The two sides differ, so that slope is rough.", "The least direct gap changes by −1 meV when squeezed and by +3 meV when stretched, so its dE/d ln V is 0.09 eV and its dE/dP is −6.0 meV per GPa. The two sides differ, so that slope is rough.", "A slope of under 1 eV in the volume is within the method's error, so even its sign is unsure."]}, "run_times": {"this_property": ["r²SCAN+rVV10 relaxation in a fixed cell, 11 runs (35 atoms, 112 k-points): from 21 s (2 steps) to 77 s (7 steps) on 16 vCPUs (AMD EPYC), summing to 7.9 min.", "r²SCAN+rVV10 single point with band energies, 3 runs (35 atoms, 32 k-points, bands at 79 k-points): 9 to 13 s each on 16 vCPUs (AMD EPYC), summing to 34 s.", "Together these used 2.3 vCPU-hours."]}}